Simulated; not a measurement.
{"title": "On bare rutile SnO₂(110), one Sn atom takes 2 acac", "sort": "removal by an acid", "process": "A model of a step in thermal atomic layer etching. Materials and reagents are varied systematically, so this pair needn't be a known or workable etch.", "surface": "bare rutile SnO₂(110). The reacting atom is one of the top Sn atoms, chosen for its low coordination. It starts with 5 O as neighbours.", "notation": "Each energy is that of its equation's right side less the left, so it's negative where energy is released. What isn't in square brackets is a gas. acac is acetylacetonate.", "series": [{"series": "On oxides, a metal atom takes 2 acac", "what_changes": "the surface", "here": "bare rutile SnO₂(110)"}, {"series": "On the (110) face of a rutile dioxide, a metal atom takes 2 acac", "what_changes": "the compound", "here": "SnO₂"}, {"series": "On bare rutile SnO₂(110), one Sn atom takes 2 of an anionic ligand", "what_changes": "the ligand", "here": "acac"}, {"series": "On bare rutile SnO₂(110), one Sn atom takes one acac after another", "what_changes": "their number", "here": 2}], "method": {"slab": "The slab was cut from the bulk crystal, with 4 trilayers, of which the lowest 2 are held. Its back is bare and relaxed. For this record DFT relaxed all but the 72 held atoms of the slab's 144 (Sn₄₈O₉₆), in a periodic cell of 11.71 by 11.71 Å at 70° (1.29 nm²) that is 32.5 Å high.", "dft": "Plane-wave PAW DFT in our DFT code, with a cutoff of 570 eV (around which the plane waves fade out), the Γ point alone, Gaussian smearing of 0.02 eV and a dipole correction. Each gas is one molecule in a box, at the same cutoff. Structures were converged on r²SCAN+rVV10's own forces, to 0.03 eV/Å unless a doubt says otherwise, by our optimiser, in which a learned potential only chooses the next point. Each energy is then a single point with a search for lower electronic states, magnetic ones included. The values in HSE06-D3(BJ), rev-vdW-DF2, RPBE and ωB97M-V are such single points on r²SCAN+rVV10's structures, and not those methods' own minima or saddles. RPBE has no dispersion term, so can put a state that dispersion binds, as it does a large adsorbed molecule, far too high.", "search": "Each changed surface was searched with the potential PET-MAD-S 1.6, learned from r²SCAN without spin, with D3(BJ) added, in 432 to 720 relaxations from random starts, short hot dynamics, ligands placed anew, hops of anions and hops of protons. Only forms in which every ligand is whole and bonded to the reacting atom, and no other metal atom has moved by over 1.6 Å, were counted. Those counts include a deeper search, from new starts and with more moves of anions, for the surface with 1 acac on its Sn atom and 1 H on its O atoms and the surface with 2 acac on its Sn atom and 2 H on its O atoms. Molecules' shapes and spins were searched with the learned potential OrbMol-v2. DFT relaxed the lowest one or few of each, and its own lowest is given. A lower form may exist."}, "known_errors": ["This sort missed our check against whether acetylacetone etches oxide powders continuously, a little or not at all, which tests only an order. Over 9 cases, the energy of an atom's whole removal from one flat face in r²SCAN+rVV10 put 7 of 20 like pairs (35%) in the measured order, where the mark was 75% and chance gives 50%. So these energies alone don't tell which oxides an acid etches. No other acid was tested. Split afterwards, 4 of 6 pairs of one valence were right, but only 3 of the other 14. The likely reason is that these energies lack the entropy of the gas that is used up, and so favour a metal that takes more ligands.", "A search with twice the effort and another seed led DFT to a form of one of the changed surfaces over 0.1 eV lower in 11 of 46 repeated cases (by up to 1.33 eV). Those repeats were made without any deeper search. On halides, slabs with 1.5 to 2.1 times the atoms changed 12 cases' energies by 0.076 eV on average (2.1% of their mean size), and by at most 0.22. VASP, on the same structures and where it found the same total moments, changed 26 cases' energies by 0.035 eV on average (1.3% of their mean size), and by at most 0.18. A finer k-mesh changed 24 cases' energies by 0.007 eV on average (0.2% of their mean size), and by at most 0.08.", "With two or more ligands on the atom, one search alone can miss a far lower form. ", "Molecules and crystals passed our check of the changes between like cases, against measured or tabulated enthalpies, which include the vibrations that these energies lack. r²SCAN+rVV10's mean errors, with their shares of the enthalpies' mean size, were 0.17 eV (5%) for 19 sublimations of halides, 0.10 eV (9%) for 13 gaseous dimers and adducts, 0.31 eV (33%) for 9 gas reactions that each exchange two to four F for Cl (half of it from InF₃ alone) and 0.33 eV (35%) for 4 reactions that form gaseous acetylacetonates. In the first two groups its values mostly lie above the enthalpies. On r²SCAN+rVV10's structures the four shares were 4, 8, 50 and 52% in HSE06-D3(BJ); 11, 10, 39 and 46% in rev-vdW-DF2; 43, 42, 41 and 53% in RPBE; 4, 5, 35 and 24% in ωB97M-V.", "Energies are electronic ones, extrapolated to no smearing, with no zero-point, thermal or entropy terms and no spin–orbit coupling. They hold for this slab and coverage, and the slab's size wasn't varied for this case.", "These are differences between minima. No barrier was calculated, nor any decomposition of the ligands, and each gas is the one written molecule, though some would condense or form larger ones."], "doubts": ["Binding on this face changes with the number of layers. On the bare slab, split water is bound about 0.1 eV (6%) more weakly than with five or six."], "values": [{"quantity": "energy to take up the last ligand from its acid", "definition": "[the surface with 1 acac on its Sn atom and 1 H on its O atoms] + Hacac → [the surface with 2 acac on its Sn atom and 2 H on its O atoms]", "eV": {"r²SCAN+rVV10": -0.22, "HSE06-D3(BJ)": 0.03, "rev-vdW-DF2": -0.15, "RPBE": 1.07}, "agreement": "The 3 methods with dispersion lie on both sides of zero, and span 0.25 eV, or 114% of r²SCAN+rVV10's value. RPBE, without dispersion, has the opposite sign to r²SCAN+rVV10."}], "notes": ["In the search for the surface with 2 acac on its Sn atom and 2 H on its O atoms, the learned potential met a form 2.61 eV below its own lowest, in which a ligand was no longer bonded to the reacting atom, and which DFT didn't calculate. That form was passed over, so the state may be metastable.", "With 2 acac, 1 proton lies under the surface, and no way there was calculated. So that state's energy isn't that of binding on top."], "states": {"about": "All of these are r²SCAN+rVV10's, unless a key names another method. An atom's number is its place in the cell, and a bonded neighbour is any atom within about 1.3 times the sum of the covalent radii. A slab's gap and edges are those of the whole thin slab at its k-points, surface states and underside included, so they aren't the material's own. The dipole is the whole cell's, and is positive where its positive end is on top. Numbers differ from state to state. Positions are those of the reacting atom, its ligands and their bonded neighbours, or of the atoms around a vacancy, with the vacuum along +z.", "each": [{"state": "the starting surface", "formula": "Sn₄₈O₉₆", "bonded_neighbours_Å": {"Sn116": "O104 1.98, O127 2.05, O128 2.05, O134 2.05, O133 2.05"}, "bonds_that_tie_it_to_the_surface_Å": {"Sn116": [1.98, 2.05, 2.05, 2.05, 2.05]}, "bader_charges_e": {"Sn116": 2.53}, "gap_eV": {"r²SCAN+rVV10": 1.44, "HSE06-D3(BJ)": 2.43}, "band_edges_from_the_vacuum_eV": {"r²SCAN+rVV10": {"highest_filled": -7.84, "lowest_empty": -6.4}, "HSE06-D3(BJ)": {"highest_filled": -8.65, "lowest_empty": -6.22}}, "dipole_e_Å": -0.02, "positions_Å": "O104 12.41 4.58 15.33; Sn116 12.40 4.58 17.31; O127 10.38 4.69 17.60; O128 13.00 6.52 17.60; O133 11.81 2.64 17.60; O134 14.43 4.48 17.60"}, {"state": "the surface with 1 acac on its Sn atom and 1 H on its O atoms", "formula": "Sn₄₈C₅H₈O₉₈", "other_starts_relaxed_by_dft_lie_higher_by_eV": [0.23, 0.27], "bonded_neighbours_Å": {"Sn116": "O127 2.04, O104 2.06, O133 2.06, O128 2.07, O151 2.08, O134 2.09", "H159": "O140 0.97"}, "bonds_that_tie_it_to_the_surface_Å": {"Sn116": [2.04, 2.06, 2.06, 2.07, 2.09]}, "ligands'_bonds_to_metal_atoms_Å": ["acac: O145–Sn115 2.06, O151–Sn116 2.08"], "rise_from_its_starting_place_Å": 0.13, "bader_charges_e": {"Sn116": 2.62, "O145": -1.27, "O151": -1.28, "sum over the ligands": -0.65}, "gap_eV": {"r²SCAN+rVV10": 1.21, "HSE06-D3(BJ)": 1.9}, "dipole_e_Å": 0.79}, {"state": "the surface with 2 acac on its Sn atom and 2 H on its O atoms", "formula": "Sn₄₈C₁₀H₁₆O₁₀₀", "other_starts_relaxed_by_dft_lie_higher_by_eV": [0.13, 0.13, 0.46], "bonded_neighbours_Å": {"Sn116": "O145 2.06, O133 2.08, O128 2.10, O134 2.11, O127 2.13, O167 2.18", "H159": "O104 0.98", "H160": "O140 0.99"}, "bonds_that_tie_it_to_the_surface_Å": {"Sn116": [2.08, 2.1, 2.11, 2.13]}, "ligands'_bonds_to_metal_atoms_Å": ["acac: O145–Sn116 2.06, O151–Sn115 2.11", "acac: O161–Sn117 2.11, O167–Sn116 2.18"], "rise_from_its_starting_place_Å": 1.03, "bader_charges_e": {"Sn116": 2.62, "O145": -1.24, "O151": -1.26, "O161": -1.26, "O167": -1.26, "sum over the ligands": -1.29}, "gap_eV": {"r²SCAN+rVV10": 1.08, "HSE06-D3(BJ)": 1.78}, "band_edges_from_the_vacuum_eV": {"r²SCAN+rVV10": {"highest_filled": -5.61, "lowest_empty": -4.54}, "HSE06-D3(BJ)": {"highest_filled": -6.13, "lowest_empty": -4.34}}, "dipole_e_Å": 1.26, "positions_Å": "O104 12.36 4.64 15.38; Sn115 9.87 2.78 17.47; Sn116 12.45 4.54 18.34; Sn117 14.98 6.34 17.42; O127 10.51 4.75 17.49; O128 12.92 6.42 17.55; O133 11.95 2.64 17.65; O134 14.38 4.35 17.51; O140 14.46 1.63 18.88; O145 11.75 5.50 20.03; C146 10.92 5.51 21.00; C147 11.07 6.72 21.87; C148 9.91 4.59 21.29; C149 9.49 3.49 20.53; C150 8.24 2.76 20.88; O151 10.18 3.08 19.53; H152 12.13 6.86 22.11; H153 10.48 6.66 22.78; H154 10.76 7.57 21.27; H155 9.30 4.83 22.15; H156 7.43 3.10 20.23; H157 7.94 2.95 21.91; H158 8.38 1.69 20.72; H159 11.86 5.33 15.85; H160 14.02 2.24 19.52; O161 14.66 6.06 19.49; C162 15.26 5.88 20.59; C163 16.48 6.69 20.88; C164 14.77 4.94 21.51; C165 13.91 3.89 21.22; C166 13.57 2.90 22.29; O167 13.39 3.59 20.07; H168 17.32 6.27 20.32; H169 16.73 6.68 21.94; H170 16.32 7.72 20.55; H171 15.20 4.95 22.50; H172 13.85 1.89 21.96; H173 12.49 2.89 22.42; H174 14.05 3.12 23.24"}, {"state": "Hacac", "formula": "C₅H₈O₂", "bonded_neighbours_Å": {"H1": "O8 1.03"}, "bader_charges_e": {"H1": 0.65, "O8": -1.2}}]}, "run_times": ["r²SCAN+rVV10 relaxation in our DFT code, with the learned potential PET-MAD choosing the steps, 8 runs (144 to 174 atoms): 77 to 448 s each on 16 vCPUs (AMD EPYC, Intel Xeon).", "r²SCAN+rVV10 single point in our DFT code, with a search for lower electronic states, 8 runs (144 to 174 atoms): 75 to 224 s each on 16 vCPUs (AMD EPYC, Intel Xeon).", "search for low forms with the learned potential PET-MAD and D3(BJ), 6 runs (147 to 174 atoms): 1,860 to 7,100 s each on 16 vCPUs (AMD EPYC, Intel Xeon).", "search for low forms with the learned potential PET-MAD and D3(BJ) (144 atoms): 1,638 s on 32 vCPUs (Intel Xeon).", "rev-vdW-DF2 single point in our DFT code, with a search for lower electronic states, 3 runs (144 to 174 atoms): 55 to 333 s each on 16 vCPUs (AMD EPYC, Intel Xeon).", "RPBE single point in our DFT code, with a search for lower electronic states, 3 runs (144 to 174 atoms): 53 to 118 s each on 16 vCPUs (AMD EPYC, Intel Xeon).", "HSE06-D3(BJ) single point in our DFT code, with a search for lower electronic states (144 atoms): 14 s on one H200.", "ωB97M-V single point in our DFT code, with a search for lower electronic states (144 atoms): 31 s on one H200.", "HSE06-D3(BJ) single point in our DFT code, with a search for lower electronic states, 2 runs (159 to 174 atoms): 588 to 1,184 s each on 16 vCPUs (AMD EPYC 9755, Intel Xeon).", "ωB97M-V single point in our DFT code, with a search for lower electronic states (159 atoms): 3,530 s on 16 vCPUs (AMD EPYC 9755).", "search for a molecule's low forms with the learned potential OrbMol-v2 (15 atoms): 105 s on 8 vCPUs (AMD EPYC).", "r²SCAN+rVV10 relaxation of a molecule in our DFT code, with the learned potential OrbMol-v2 choosing the steps (15 atoms): 28 s on 16 vCPUs (AMD EPYC).", "r²SCAN+rVV10 single point of a molecule in our DFT code, with a search for lower electronic states (15 atoms): 48 s on 8 vCPUs (AMD EPYC).", "rev-vdW-DF2 single point of a molecule in our DFT code, with a search for lower electronic states (15 atoms): 30 s on 8 vCPUs (AMD EPYC).", "RPBE single point of a molecule in our DFT code, with a search for lower electronic states (15 atoms): 18 s on 8 vCPUs (AMD EPYC).", "HSE06-D3(BJ) single point of a molecule in our DFT code, with a search for lower electronic states (15 atoms): 13 s on one H200.", "ωB97M-V single point of a molecule in our DFT code, with a search for lower electronic states (15 atoms): 21 s on one H200."]}